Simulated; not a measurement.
{"formula": "SrSnSiS4", "space_group": "P2_1/m", "property": "lattice thermal conductivity", "of": {"temperature_K": 300}, "method": {"name": "harmonic phonons by finite displacements in r²SCAN", "program": "Our DFT code for the forces and phonopy 4.13 for the interpolation, with our own scripts for the force constants and sums", "known_error": "In our tests of r²SCAN, 11 of 136 crystals with a measured structure had an imaginary mode, and in 7 crystals whose lowest mode was at 20i to 73i cm⁻¹, VASP's lay within 9 cm⁻¹ of it."}, "notes": ["The values leave out spin–orbit coupling.", "The remaining notes are on the crystal's structure and ground state.", "The gap in r²SCAN is typically 20 to 30% too narrow, by our tests."], "caution": "Some of these results are doubtful; see the notes after them.", "structure": {"cell": {"a": 6.546, "b": 6.534, "c": 8.404, "beta": 107.64}, "sites": [["Sr", "2e", 0.2242, 0.25, 0.0427], ["Sn", "2e", 0.2343, 0.25, 0.5496], ["Si", "2e", 0.7807, 0.25, 0.2152], ["S", "2e", 0.5725, 0.25, 0.3601], ["S", "2e", 0.6455, 0.25, 0.9542], ["S", "4f", -0.0033, -0.0004, 0.7177]], "relaxed_in": "r²SCAN", "starting_structure": "a calculated one from the Alexandria database"}, "values": {"conductivity_W_per_m_K": null}, "ground_state": {"method": "r²SCAN", "program": "our DFT code", "energy_above_hull_meV_per_atom": 44, "magnetic_order": "none"}, "notes_on_the_results": {"notes": ["No conductivity was calculated, since the Boltzmann equation needs every phonon to be real.", "There are imaginary modes at 5 of the 8 wavevectors that were calculated. The lowest calculated mode is 72i cm⁻¹ at Γ. It has 55% of its kinetic energy on Sn and 39% on S, and moves the atoms mostly along b. S moves furthest. So the crystal would distort at 0 K, unless zero-point motion prevents it. Heat can make such a structure stable, which harmonic phonons can't show."]}, "run_times": {"this_property": ["Our DFT code, r²SCAN single point (14 atoms, 96 k-points): 22 s on 4 vCPUs (AMD EPYC).", "Our DFT code, r²SCAN single point, 109 runs: from 12 s (14 atoms, 96 k-points) to 29 s (28 atoms, 48 k-points) on 16 vCPUs (AMD EPYC), summing to 36 min.", "Our DFT code, r²SCAN DFPT permittivity and Born charges with their ground state (14 atoms, 48 k-points, further k-points of its own for the field's response): 26 s on 16 vCPUs (AMD EPYC).", "phonopy, phonon spectrum and thermal properties from given force constants (14 atoms): 4 s on 4 vCPUs (AMD EPYC).", "phonopy, phonon density of states from given force constants (14 atoms): 2 s on 4 vCPUs (AMD EPYC).", "Together these used 9.7 vCPU-hours."]}}